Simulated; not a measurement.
{"formula": "FeSbO4", "space_group": "I-4m2", "property": "altermagnetism and spin splitting", "method": {"name": "r²SCAN+U (U = 2.5 eV on Fe)", "program": "dft", "known_error": "Its classing of a given order agreed with a second analysis for all 137 antiferromagnets in our tests, so it is as sure as the calculated order and structure."}, "notes": ["In the calculated order, spins are opposed in all of the Fe–Fe pairs at 3.88 Å and in none at 5.49 Å. The real crystal's pattern can be another.", "The values leave out spin–orbit coupling.", "The remaining notes are on the crystal's structure and ground state.", "In our tests on oxides, the gap in r²SCAN with a U missed measured ones by 0.5 eV on average, and was about as often too wide as too narrow.", "r²SCAN+U can choose the wrong magnetic order, or give one to a crystal that really has none."], "caution": "The crystal's structure or ground state is in some doubt; see the notes after the results.", "values": {"is_altermagnet": false, "largest_spin_moment_within_a_sphere_μB": 3.97}, "structure": {"cell": {"a": 3.884, "c": 9.873}, "sites": [["Fe", "2a", 0, 0, 0], ["Sb", "2c", 0, 0.5, 0.25], ["O", "4e", 0, 0, 0.2108], ["O", "4f", 0, 0.5, 0.0517]], "relaxed_in": "r²SCAN+U (U = 2.5 eV on Fe)", "starting_structure": "a calculated one from the Alexandria database"}, "ground_state": {"method": "r²SCAN+U", "program": "dft", "energy_above_hull_meV_per_atom": 48, "magnetic_order": "antiferromagnetic"}, "notes_on_the_results": {"notes": ["It isn't an altermagnet, since a translation takes one spin's atoms to the other's, which makes the two spins' bands the same at every k-point. None of the orders that were searched is one.", "The remaining notes are on the crystal's structure and ground state.", "The crystal lies 48 meV per atom above another structure of this formula, one from the Materials Project in space group I4_1md."]}}